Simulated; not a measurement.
{"formula": "AgC5O3NH4S", "space_group": "C2", "property": "band gap", "method": {"name": "HSE06, without phonons or spin–orbit coupling, but for the values that name the coupling", "program": "dft", "known_error": "In our tests on 80 compounds of Cu or Ag, HSE06 missed the measured gap by 0.35 eV on average, and was usually too narrow."}, "notes": ["HSE06's band edges were sought on its k-mesh, at points where the ground state's bands lie at or near their edges, and where its own levels pointed to a narrower gap. So a place that symmetry doesn't fix is usually taken from those bands, and is only rough.", "Coordinates of k are in the reciprocal axes of the conventional cell."], "structure": {"cell": {"a": 14.829, "b": 5.332, "c": 7.956, "beta": 95.23}, "sites": [["Ag", "2a", 0, 0, 0], ["Ag", "2b", 0, 0.1071, 0.5], ["C", "4c", 0.1434, 0.2584, 0.2575], ["C", "4c", 0.165, 0.8707, 0.3848], ["C", "4c", 0.2174, 0.5429, 0.7646], ["C", "4c", 0.2278, 0.2491, 0.1952], ["C", "4c", 0.2498, 0.3485, 0.6707], ["O", "4c", 0.0474, 0.6415, 0.6889], ["O", "4c", 0.0889, 0.2583, 0.8448], ["O", "4c", 0.1078, 0.6678, 0.9853], ["N", "4c", 0.1132, 0.075, 0.3532], ["H", "4c", 0.0988, 0.4172, 0.2314], ["H", "4c", 0.1358, 0.7252, 0.4582], ["H", "4c", 0.2092, 0.1828, 0.6425], ["H", "4c", 0.2499, 0.9005, 0.8817], ["S", "4c", 0.105, 0.528, 0.8264]], "relaxed_in": "r²SCAN+rVV10", "starting_structure": "a measured one from the Crystallography Open Database"}, "values": {"band_gap_eV": 3.73, "gap_type": "indirect", "valence_top_at": "near k = (0, 0.35, 0.49)", "conduction_bottom_at": "zone-boundary point k = (0.5, 0.5, 0)", "least_direct_gap_eV": 3.77, "least_direct_gap_at": "zone-boundary point k = (0.5, 0.5, 0)", "band_gap_with_spin_orbit_eV": 3.7}, "ground_state": {"method": "r²SCAN+rVV10", "program": "dft", "energy_above_hull_meV_per_atom": 286, "band_gap_eV": 2.52, "magnetic_order": "none"}, "notes_on_the_results": {"notes": ["The gap with spin–orbit coupling is HSE06's, less the 0.03 eV that the coupling takes from the gap in r²SCAN on this structure."]}, "run_times": {"this_property": ["HSE06 single point with band energies (30 atoms, 36 k-points, bands at 5 k-points): 60 s on 16 vCPUs (AMD EPYC).", "r²SCAN single point (30 atoms, 36 k-points): 23 s on 4 vCPUs (AMD EPYC).", "r²SCAN single point (30 atoms, 144 k-points): 16 s on 16 vCPUs (AMD EPYC).", "r²SCAN single point with band energies, 3 runs (30 atoms, 36 k-points): from 10 s (bands at 15 k-points) to 21 s (bands at 78 k-points) on 16 vCPUs (AMD EPYC), summing to 45 s.", "r²SCAN+SOC single point with band energies (30 atoms, 36 k-points, with a search for the band edges over many further k-points): 82 s on 16 vCPUs (AMD EPYC).", "Together these used 56 vCPU-minutes.", "Of these, the runs added for a study of the band edges with spin–orbit coupling (methods run: r²SCAN, r²SCAN+SOC) used 40 vCPU-minutes.", "A calculation may also rest on runs that weren't added for it."]}}